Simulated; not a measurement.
{"formula": "MoRu7", "space_group": "P-6m2", "property": "orbital make-up of the electronic states", "method": {"name": "r²SCAN, with Löwdin's projections of the states", "program": "our DFT code", "known_error": "In our tests on 61 crystals, our DFT code and VASP agreed within 0.05 eV on a centre and 1 point on a share nine times in ten, but another choice of orbitals often changes a share by 10 to 60% of itself, and typically moves a centre by 0.1 eV, or by 0.3 for an early metal's d and 0.7 for a metal's p."}, "notes": ["Our DFT code projects the states on free atoms' orbitals, made orthogonal by Löwdin's method, and our own script averages over energy, so counts and shares are approximate.", "A shell's centre is the mean energy of the middle 80% of its filled states, over all its element's atoms, and its marks are the means around their 10% and 90% points. Its count includes its share of the bonds, so a formally empty shell has one too.", "Energies are from the Fermi level, and states are counted down to −12 eV, or −17 for Mo 4d. A shell may have gaps between its marks, so its centre is a mean and needn't be a level. Weight in a distant band can pull a mark far out, and the centre too.", "Densities of states are of both spins, and are converged to about 5%, except beside narrow peaks and in dips. Those at the Fermi level are averaged over about 0.1 eV, so beside a steep edge they take in its tail.", "The rest of the states lies in shells that aren't named, such as most elements' outer s, or in no orbital, as between the atoms. Most metals' empty p shells aren't projected on, so their neighbours' counts and shares take in part of that weight."], "values": {"filled_shells": {"Mo 4d": {"electrons_per_atom": 5.1, "centre_eV": -2.92, "lower_mark_eV": -5.5, "upper_mark_eV": -0.7}, "Ru 4d": {"electrons_per_atom": 7.1, "centre_eV": -3.05, "lower_mark_eV": -5.5, "upper_mark_eV": -0.8}}, "states_at_the_fermi_level_per_eV_per_atom": 0.75, "mean_states_per_eV_per_atom_in_ranges_from_the_fermi_level": {"−1.5 to 0 eV": 1.12, "−0.3 to 0 eV": 0.88, "0 to 0.3 eV": 0.59, "0 to 1.5 eV": 0.82}, "shares_at_the_fermi_level_percent": {"Ru 4d": 85, "Mo 4d": 6, "the rest": 9}, "states_at_the_fermi_level_per_eV_per_atom_of_its_element": {"Mo 4d": 0.36, "Ru 4d": 0.73}}, "structure": {"cell": {"a": 5.436, "c": 4.293}, "sites": [["Mo", "1a", 0, 0, 0], ["Ru", "1d", "1/3", "2/3", 0.5], ["Ru", "3j", 0.497, 0.503, 0], ["Ru", "3k", 0.8311, 0.1689, 0.5]], "relaxed_in": "r²SCAN", "starting_structure": "an ordered model of a disordered alloy, made by putting other elements into a structure from the Materials Project or the Crystallography Open Database and relaxing it with the learned potential PET-OMat"}, "ground_state": {"method": "r²SCAN", "program": "our DFT code", "energy_above_hull_meV_per_atom": 0, "magnetic_order": "none"}, "notes_on_the_results": {"notes": ["Within 1.5 eV of the Fermi level the density of states, per eV and atom and averaged over about 0.1 eV, is highest (1.47) at −1.40 eV. Within 1.5 eV of the Fermi level it is lowest (0.55) at +0.20 eV."]}, "run_times": {"this_property": ["Our DFT code, r²SCAN single point with density of states (8 atoms, 8×8×8 k-mesh, 2,940-point k-mesh for the density of states): 63 s on 4 vCPUs (AMD EPYC)."]}}